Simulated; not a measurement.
{"formula": "Na(NH3)2Br", "space_group": "C2/c", "property": "electric field gradients and quadrupole couplings", "method": {"name": "r²SCAN+rVV10", "program": "dft", "known_error": "In our tests on 74 crystals, 83 quadrupole couplings of various elements lay typically 10% from the measured ones, and within 25% four times in five, though small ones can be far off."}, "notes": ["The gradients are for atoms at rest. Vzz is the tensor's principal value of largest size. A coupling is the size of eQVzz/h, for the isotope's tabulated quadrupole moment Q (Stone, IAEA, INDC(NDS)-0833, 2021). A site's number counts its element's sites in the structure's order.", "Our tests had no ²H, and no ¹⁴N in a molecule. Where water or a CH₃, NH₃ or NH₄ group turns, a measured coupling is an average, and can be far smaller.", "The remaining notes are on the crystal's structure and ground state.", "The gap in r²SCAN+rVV10 is typically 20 to 30% too narrow, by our tests."], "structure": {"cell": {"a": 10.961, "b": 7.399, "c": 6.039, "beta": 102.9}, "sites": [["Na", "4e", 0, 0.1888, 0.25], ["N", "8f", 0.1805, 0.3852, 0.3086], ["H", "8f", 0.1384, 0.4935, 0.762], ["H", "8f", 0.2335, 0.4022, 0.468], ["H", "8f", 0.2569, 0.1377, 0.7897], ["Br", "4e", 0, 0.8027, 0.25]], "relaxed_in": "r²SCAN+rVV10", "starting_structure": "a calculated one from the Alexandria database"}, "values": {"sites": {"Na": {"Vzz_1e21_V_per_m2": 0.88, "asymmetry": 0.49, "isotope": "23Na", "quadrupole_coupling_size_MHz": 2.22, "highest_NQR_line_MHz": 1.15}, "N": {"Vzz_1e21_V_per_m2": -7.57, "asymmetry": 0.05, "isotope": "14N", "quadrupole_coupling_size_MHz": 3.74, "highest_NQR_line_MHz": 2.85}, "H1": {"Vzz_1e21_V_per_m2": 3.46, "asymmetry": 0.11, "isotope": "2H", "quadrupole_coupling_size_MHz": 0.239, "highest_NQR_line_MHz": 0.186}, "H2": {"Vzz_1e21_V_per_m2": 3.73, "asymmetry": 0.11, "isotope": "2H", "quadrupole_coupling_size_MHz": 0.257, "highest_NQR_line_MHz": 0.2}, "H3": {"Vzz_1e21_V_per_m2": 3.6, "asymmetry": 0.11, "isotope": "2H", "quadrupole_coupling_size_MHz": 0.249, "highest_NQR_line_MHz": 0.194}, "Br": {"Vzz_1e21_V_per_m2": 1.16, "asymmetry": 0.36, "Vzz_axis": "along b (towards a neighbouring Na)", "isotope": "79Br", "quadrupole_coupling_size_MHz": 8.69, "highest_NQR_line_MHz": 4.44}}}, "ground_state": {"method": "r²SCAN+rVV10", "program": "dft", "energy_above_hull_meV_per_atom": 7, "magnetic_order": "none"}, "notes_on_the_results": {"notes": ["By Löwdin's projections, Br's p orbital along the axis of Vzz holds 1.90 electrons, and the two across it 1.92 each on average. These counts move charge from anions to cations, so they compare only between sites with like neighbours, and to about 0.03 electron. In our tests an imbalance of under 0.2 electron followed the gradient poorly."]}, "run_times": {"this_property": ["r²SCAN+rVV10 single point with electric field gradients (20 atoms, 180 k-points): 9 s on 16 vCPUs (Intel Xeon).", "r²SCAN+rVV10 single point (20 atoms, 180 k-points): 11 s on 16 vCPUs (AMD EPYC).", "Together these used 5.3 vCPU-minutes."]}}